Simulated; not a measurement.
{"formula": "Lu2Mo4O15", "space_group": "P2_1/c", "property": "band gap", "method": {"name": "HSE06, without phonons or spin–orbit coupling, but for the values that name the coupling", "program": "dft"}, "notes": ["Coordinates of k are in the reciprocal axes of the conventional cell."], "values": {"band_gap_eV": 4.77, "gap_type": "indirect", "valence_top_at": "zone-boundary point k = (0.5, 0, 0)", "conduction_bottom_at": "Γ", "least_direct_gap_eV": 4.84, "least_direct_gap_at": "zone-boundary point k = (0.5, 0, 0)", "band_gap_with_spin_orbit_eV": 4.74}, "structure": {"cell": {"a": 6.743, "b": 9.487, "c": 10.467, "beta": 105}, "sites": [["Lu", "4e", 0.2894, 0.0225, 0.7249], ["Mo", "4e", 0.1196, 0.0969, 0.1568], ["Mo", "4e", 0.4211, 0.7432, 0.9902], ["O", "2a", 0, 0, 0], ["O", "4e", 0.0493, 0.0295, 0.2944], ["O", "4e", 0.1125, 0.2198, 0.6472], ["O", "4e", 0.256, 0.6353, 0.3825], ["O", "4e", 0.2808, 0.6524, 0.0845], ["O", "4e", 0.3793, 0.0559, 0.1835], ["O", "4e", 0.3779, 0.1657, 0.8993], ["O", "4e", 0.475, 0.1242, 0.603]], "relaxed_in": "r²SCAN", "starting_structure": "a calculated one from the Materials Project"}, "ground_state": {"method": "r²SCAN", "program": "dft", "energy_above_hull_meV_per_atom": 0, "band_gap_eV": 3.72, "magnetic_order": "none"}, "notes_on_the_results": {"notes": ["The gap with spin–orbit coupling is HSE06's, less the 0.03 eV that the coupling takes from the gap in r²SCAN on this structure."], "on_the_method": {"known_error": "In our tests on 35 oxides of early transition metals to which it gave over 4 eV, HSE06's gap was always wider than the measured one, mostly an edge of absorption, by 1.0 eV on average."}}, "run_times": {"this_property": ["HSE06 single point with band energies (42 atoms, 12 k-points, bands at 10 k-points): 50 s on 32 vCPUs (AMD EPYC).", "r²SCAN+SOC single point with band energies (42 atoms, 20 k-points, with a search for the band edges over many further k-points): 61 s on 16 vCPUs (AMD EPYC).", "Together these used 43 vCPU-minutes.", "Of these, the runs added for a study of the band edges with spin–orbit coupling (methods run: r²SCAN+SOC) used 16 vCPU-minutes.", "A calculation may also rest on runs that weren't added for it."]}}